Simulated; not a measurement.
{"material": "amorphous SiO₂/largely crystalline HfO₂ with an oxide layer of 75% Sn and 25% La", "family": "dipole layers between amorphous silica and largely crystalline hafnia", "design": {"dopant": "Sn", "codopant": "La", "share": 25}, "added_cations_1e14_per_cm2": {"La": 1.81, "Sn": 5.44}, "method": "Learned potentials made this structure. NEP89 quenched the two films, and PET-MAD relaxed them, and then, with every mass set to 25 u, melted the middle of the stack at 5000 K, held it at 3200 K for 4.5 ps, cooled it to 1400 K in 9 ps and then to 100 K, and relaxed it. r²SCAN at 500 eV (PAW, Γ point, dipole correction) then relaxed it for up to 12 steps, towards 0.12 eV/Å. Atoms tagged 0 stayed where the potentials put them, and those tagged 2 moved as one body. The undoped stacks' and crystalline oxides' values were calculated beforehand in the DFT code, with the same PAW files. A threshold shift is the vacuum step of a blank, which is the same stack with a layer of HfO₂, less this stack's.", "check_against_measurements": "This method missed its check: for six elements, differences between mean shifts were 0.32 V off, where 0.25 was allowed and predicting no change gives 0.44. That supports a large change's direction, and not its size. The other quantities are unchecked. No measured shift was compared for Sn.", "limits": "There is no silicon channel, gate metal or fixed charge, and the layer was put at the interface by hand. The potentials have no explicit long-range electrostatics. PET-MAD's energies favour large dipoles more than r²SCAN's do, so it probably exaggerates differences between layers. The slab's free faces can set its gap. The melt's height is fixed by an assumed volume for each oxide, which the added thickness mostly repeats.", "note": "This is one small glass. Its step scatters from glass to glass by 0.6 to 1.2 V, depending on the layer, so only the mean of many is a prediction. A state's shares are as the DFT code divides it among the atoms, and another division would give other shares.", "zero_of_the_shifts": "The blank only adds HfO₂ to HfO₂, which should shift nothing, yet its vacuum step lies 0.26 ± 0.05 V from that of the stack with no layer, for an unknown cause. So the zero of these shifts is unsure by about that much, and those from the blank were mostly more negative than the measured ones. This layer's mean shift is negative from the blank and positive from the stack with no layer, so the calculation doesn't show which way it moves a threshold.", "threshold_shift_of_all_cells_V": {"mean": -0.218, "standard_error": 0.074, "cells": 124, "mean_from_the_stack_with_no_layer": 0.048}, "r2SCAN": {"vacuum_step_hafnia_less_silica_eV": -1.915, "slab_gap_eV": 2.849, "highest_filled_state_shares": {"Si": 0.01, "O": 0.63, "Hf": 0.02, "Sn": 0.34, "La": 0.01}, "lowest_empty_state_shares": {"Si": 0.01, "O": 0.58, "Hf": 0.07, "Sn": 0.34, "La": 0.0}, "threshold_shift_V": 1.063, "largest_force_left_eV_per_angstrom": 0.12, "dopants": {"La": {"effective_coordination_number": 4.88, "oxygen_bond_angstrom": 2.414, "share_of_its_oxygens_on_Si": 0.33, "share_of_its_oxygens_on_Hf": 0.44}, "Sn": {"effective_coordination_number": 4.77, "oxygen_bond_angstrom": 2.067, "share_of_its_oxygens_on_Si": 0.21, "share_of_its_oxygens_on_Hf": 0.63}}, "Si_O_Si_bridges": 43, "oxygens_on_one_Si": 10, "O_O_bonds": 1}, "structure_from_the_learned_potentials": {"cell_angstrom": [10.5, 10.5, 30.0], "elements": "Si O Si O O O O O O Si O O O O Si Si O Si O Si O O O O Si O Si Si O O Si O O Si Si Si O O O Si O Si O O O Si Si Si Si O O O O O O O O O O O Si Si O O Si O O Si O O O O O O O Hf Hf O O Hf O O O Hf O O Hf O Hf O O Hf O Hf O O Hf Hf O O Hf O O Hf O O O O Hf Hf Hf O O O O O Hf O Hf O O O O O O O O Hf Hf O O O Hf Hf Hf O O O O O O Hf Hf O Sn O O La Sn O O O O O O O O Sn O O Sn O Sn O Sn O La", "tags": "00010100001101010001111001111001111101100101001000011001000111011110001111212111112121212121211111221211212122221112212222211211122122121222122211111111111111111111111", "positions_angstrom": [[9.522, 5.212, 6.713], [1.116, 10.161, 7.923], [8.882, 2.516, 6.706], [2.862, 9.357, 12.064], [2.77, 6.05, 5.88], [9.318, 4.231, 17.444], [8.828, 3.955, 5.929], [6.67, 3.954, 9.279], [2.35, 8.626, 5.998], [1.227, 9.735, 6.334], [0.605, 8.075, 12.699], [0.616, 5.481, 12.351], [7.623, 1.512, 6.439], [5.545, 9.098, 12.799], [9.323, 7.994, 6.652], [3.404, 4.477, 9.475], [2.025, 3.406, 5.618], [4.542, 7.228, 9.163], [2.175, 1.933, 7.669], [4.052, 9.786, 13.082], [9.025, 1.346, 11.158], [0.567, 1.785, 9.63], [2.627, 4.104, 13.266], [5.944, 7.46, 8.345], [6.15, 8.318, 6.965], [4.329, 0.848, 12.738], [10.256, 6.83, 12.195], [10.476, 8.15, 9.662], [2.732, 0.173, 9.799], [8.635, 5.38, 8.08], [1.447, 2.0, 6.211], [8.118, 9.526, 12.133], [6.05, 2.274, 11.292], [9.135, 6.148, 14.711], [10.093, 2.509, 10.725], [1.567, 4.225, 12.067], [1.71, 0.561, 5.49], [4.225, 3.11, 9.689], [0.157, 6.369, 15.276], [3.375, 7.465, 6.449], [9.518, 6.581, 5.87], [5.583, 1.866, 12.809], [7.717, 8.217, 6.545], [4.382, 5.756, 9.786], [3.365, 7.484, 8.074], [2.111, 4.739, 6.594], [2.803, 9.171, 10.454], [8.258, 4.146, 9.056], [6.875, 0.624, 7.605], [3.033, 4.495, 7.89], [9.944, 7.774, 8.159], [8.66, 4.59, 14.647], [0.578, 2.92, 11.946], [5.924, 9.937, 7.057], [8.842, 2.826, 8.304], [9.992, 9.604, 10.202], [4.935, 7.755, 5.993], [0.576, 4.932, 7.092], [10.242, 9.147, 5.964], [1.587, 8.229, 9.926], [8.704, 10.301, 10.828], [5.76, 2.665, 9.738], [5.98, 1.523, 8.597], [9.828, 7.017, 10.629], [6.938, 9.786, 13.197], [9.208, 3.882, 10.388], [8.961, 6.706, 13.196], [1.67, 0.915, 8.821], [10.326, 1.927, 6.334], [8.086, 10.448, 8.45], [2.213, 4.465, 10.562], [4.238, 8.426, 10.2], [6.318, 4.246, 19.455], [8.037, 8.958, 20.345], [1.432, 4.75, 24.505], [3.86, 8.187, 17.515], [8.437, 6.195, 22.975], [1.344, 10.44, 16.914], [1.489, 1.001, 20.773], [10.04, 7.491, 20.31], [5.211, 3.028, 13.857], [1.397, 3.542, 20.093], [6.68, 2.359, 22.499], [10.301, 2.535, 20.382], [1.425, 2.306, 24.442], [3.804, 3.713, 19.103], [3.181, 3.602, 24.081], [1.392, 6.682, 20.803], [6.682, 3.609, 24.086], [8.683, 3.675, 20.098], [4.935, 10.0, 24.502], [3.137, 2.343, 20.274], [10.179, 7.602, 22.484], [3.307, 7.261, 20.315], [8.437, 1.2, 20.859], [9.474, 2.0, 16.075], [8.618, 10.453, 19.209], [1.495, 10.447, 18.873], [6.685, 10.329, 22.688], [8.438, 10.007, 24.499], [6.78, 2.563, 20.403], [3.185, 5.073, 22.69], [7.473, 10.052, 9.734], [6.526, 7.638, 20.343], [10.181, 10.328, 22.678], [3.701, 6.34, 18.48], [3.18, 2.352, 22.494], [4.866, 8.514, 19.628], [4.935, 0.943, 22.979], [10.185, 8.856, 24.068], [1.433, 0.94, 22.967], [10.174, 2.356, 22.488], [8.239, 9.659, 17.282], [4.58, 2.724, 16.746], [8.309, 6.356, 20.777], [8.433, 2.314, 24.451], [4.935, 6.191, 22.978], [5.277, 7.159, 16.352], [3.186, 8.854, 24.072], [6.695, 7.607, 22.493], [3.188, 7.6, 22.489], [3.187, 10.325, 22.681], [4.929, 4.752, 24.51], [7.36, 9.332, 14.736], [8.221, 6.923, 15.797], [1.434, 7.559, 24.437], [4.994, 1.661, 20.878], [8.05, 3.493, 16.107], [8.156, 5.2, 18.783], [8.444, 7.563, 24.45], [6.684, 5.079, 22.696], [3.382, 0.93, 18.734], [8.433, 0.947, 22.973], [1.434, 6.186, 22.971], [4.833, 4.631, 17.761], [4.928, 2.309, 24.455], [5.345, 9.631, 17.078], [4.94, 7.56, 24.448], [8.434, 4.757, 24.506], [10.184, 5.073, 22.685], [4.983, 6.32, 20.935], [6.69, 8.857, 24.078], [10.18, 3.603, 24.077], [1.436, 10.0, 24.492], [8.415, 0.343, 15.602], [6.839, 0.92, 13.37], [10.373, 9.274, 19.464], [1.24, 8.718, 14.663], [0.888, 1.491, 15.706], [6.788, 4.65, 17.104], [2.568, 7.411, 16.238], [10.207, 1.232, 18.82], [2.504, 1.38, 14.598], [6.944, 1.6, 16.163], [1.598, 3.316, 16.174], [9.953, 6.357, 18.722], [2.421, 8.635, 18.965], [3.411, 3.155, 14.881], [6.817, 1.196, 18.859], [10.171, 0.009, 14.72], [4.037, 6.616, 14.656], [3.577, 9.232, 14.507], [5.305, 1.07, 17.51], [3.76, 4.909, 15.939], [6.992, 8.132, 16.663], [7.077, 7.068, 18.463], [1.101, 5.358, 17.136]]}, "structure_after_r2SCAN": {"cell_angstrom": [10.5, 10.5, 30.0], "elements": "Si O Si O O O O O O Si O O O O Si Si O Si O Si O O O O Si O Si Si O O Si O O Si Si Si O O O Si O Si O O O Si Si Si Si O O O O O O O O O O O Si Si O O Si O O Si O O O O O O O Hf Hf O O Hf O O O Hf O O Hf O Hf O O Hf O Hf O O Hf Hf O O Hf O O Hf O O O O Hf Hf Hf O O O O O Hf O Hf O O O O O O O O Hf Hf O O O Hf Hf Hf O O O O O O Hf Hf O Sn O O La Sn O O O O O O O O Sn O O Sn O Sn O Sn O La", "tags": "00010100001101010001111001111001111101100101001000011001000111011110001111212111112121212121211111221211212122221112212222211211122122121222122211111111111111111111111", "positions_angstrom": [[9.522, 5.212, 6.713], [1.116, 10.161, 7.923], [8.882, 2.516, 6.706], [2.829, 9.316, 12.095], [2.77, 6.05, 5.88], [9.285, 4.348, 17.283], [8.828, 3.955, 5.929], [6.67, 3.954, 9.279], [2.35, 8.626, 5.998], [1.227, 9.735, 6.334], [0.473, 8.115, 12.578], [0.567, 5.506, 12.324], [7.623, 1.512, 6.439], [5.513, 9.084, 12.741], [9.323, 7.994, 6.652], [3.394, 4.487, 9.468], [2.025, 3.406, 5.618], [4.542, 7.228, 9.163], [2.175, 1.933, 7.669], [4.051, 9.809, 13.059], [9.037, 1.337, 11.151], [0.572, 1.796, 9.624], [2.645, 4.19, 13.153], [5.944, 7.46, 8.345], [6.15, 8.318, 6.965], [4.325, 0.841, 12.623], [10.171, 6.824, 12.115], [10.472, 8.142, 9.648], [2.705, 0.159, 9.825], [8.635, 5.38, 8.08], [1.447, 2.0, 6.211], [8.108, 9.505, 12.082], [6.082, 2.266, 11.246], [9.034, 6.2, 14.578], [10.091, 2.512, 10.718], [1.532, 4.268, 12.003], [1.71, 0.561, 5.49], [4.214, 3.121, 9.703], [0.039, 6.497, 15.135], [3.375, 7.465, 6.449], [9.518, 6.581, 5.87], [5.571, 1.866, 12.736], [7.717, 8.217, 6.545], [4.373, 5.76, 9.792], [3.365, 7.484, 8.074], [2.111, 4.739, 6.594], [2.782, 9.151, 10.465], [8.258, 4.146, 9.056], [6.875, 0.624, 7.605], [3.033, 4.495, 7.89], [9.944, 7.774, 8.159], [8.646, 4.614, 14.495], [0.573, 2.937, 11.94], [5.924, 9.937, 7.057], [8.842, 2.826, 8.304], [10.0, 9.6, 10.182], [4.935, 7.755, 5.993], [0.576, 4.932, 7.092], [10.242, 9.147, 5.964], [1.582, 8.199, 9.929], [8.712, 10.297, 10.801], [5.752, 2.676, 9.715], [5.98, 1.523, 8.597], [9.789, 6.982, 10.546], [6.911, 9.768, 13.11], [9.206, 3.88, 10.385], [8.837, 6.717, 13.05], [1.67, 0.915, 8.821], [10.326, 1.927, 6.334], [8.086, 10.448, 8.45], [2.152, 4.496, 10.495], [4.223, 8.424, 10.204], [6.276, 4.447, 19.278], [8.001, 9.136, 20.123], [1.396, 4.975, 24.287], [3.769, 8.368, 17.234], [8.401, 6.42, 22.757], [1.317, 10.564, 16.72], [1.449, 1.199, 20.565], [9.997, 7.667, 20.092], [5.18, 3.029, 13.764], [1.353, 3.723, 19.84], [6.644, 2.584, 22.281], [10.265, 2.721, 20.153], [1.389, 2.531, 24.224], [3.784, 3.908, 18.927], [3.145, 3.827, 23.863], [1.352, 6.884, 20.588], [6.646, 3.834, 23.867], [8.637, 3.859, 19.913], [4.899, 10.225, 24.283], [3.105, 2.523, 20.058], [10.143, 7.827, 22.266], [3.273, 7.44, 20.064], [8.406, 1.388, 20.643], [9.428, 2.073, 15.969], [8.595, 10.627, 19.002], [1.455, 10.618, 18.674], [6.649, 10.554, 22.47], [8.402, 10.232, 24.281], [6.746, 2.751, 20.19], [3.149, 5.298, 22.471], [7.465, 10.05, 9.73], [6.482, 7.829, 20.128], [10.146, 10.553, 22.46], [3.631, 6.511, 18.25], [3.144, 2.577, 22.276], [4.837, 8.685, 19.384], [4.899, 1.168, 22.761], [10.149, 9.081, 23.849], [1.397, 1.165, 22.749], [10.138, 2.581, 22.27], [8.209, 9.772, 17.11], [4.538, 2.863, 16.586], [8.274, 6.545, 20.565], [8.397, 2.539, 24.233], [4.899, 6.416, 22.76], [5.206, 7.272, 16.18], [3.15, 9.079, 23.854], [6.659, 7.832, 22.275], [3.152, 7.825, 22.271], [3.151, 10.55, 22.463], [4.893, 4.977, 24.291], [7.347, 9.343, 14.642], [8.047, 6.902, 15.638], [1.398, 7.784, 24.219], [4.96, 1.843, 20.666], [8.012, 3.575, 15.973], [8.128, 5.363, 18.58], [8.409, 7.788, 24.232], [6.648, 5.305, 22.478], [3.342, 1.106, 18.532], [8.397, 1.172, 22.755], [1.398, 6.411, 22.753], [4.807, 4.813, 17.58], [4.892, 2.534, 24.237], [5.326, 9.766, 16.887], [4.904, 7.785, 24.23], [8.398, 4.982, 24.288], [10.148, 5.298, 22.467], [4.945, 6.523, 20.721], [6.654, 9.082, 23.859], [10.144, 3.828, 23.859], [1.4, 10.225, 24.274], [8.36, 0.444, 15.418], [6.816, 0.902, 13.302], [10.345, 9.453, 19.276], [1.202, 8.85, 14.454], [0.826, 1.601, 15.516], [6.747, 4.746, 16.923], [2.471, 7.486, 16.018], [10.18, 1.403, 18.609], [2.451, 1.462, 14.428], [6.887, 1.691, 15.969], [1.554, 3.409, 15.993], [9.913, 6.54, 18.5], [2.394, 8.819, 18.737], [3.378, 3.22, 14.764], [6.788, 1.384, 18.647], [10.108, 0.128, 14.517], [3.978, 6.674, 14.491], [3.611, 9.348, 14.526], [5.268, 1.199, 17.317], [3.712, 5.015, 15.758], [6.938, 8.243, 16.481], [7.023, 7.205, 18.265], [1.062, 5.483, 16.962]]}, "run_times": ["melt and quench of 2 cells with the learned potential PET-MAD, 64 runs (167 atoms): 2,199 to 6,487 s each on 4 vCPUs (AMD EPYC, Intel Xeon).", "r²SCAN relaxation, 127 runs (167 atoms): 126 to 1,233 s each on 16 vCPUs (AMD EPYC, Intel Xeon).", "HSE06 single point, 4 runs (167 atoms): 661 to 1,401 s each on 16 vCPUs (AMD EPYC, Intel Xeon)."]}